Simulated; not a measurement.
{"material": "amorphous Ti₀.₆Ba₀.₄O₁.₆ on GaN", "family": "amorphous insulators on GaN and silicon carbide", "design": {"channel": "GaN", "host": "Ti", "guest": "Ba", "share": 0.4, "nitrogen": 0}, "what": "band alignment of amorphous Ti₀.₆Ba₀.₄O₁.₆ on GaN(0001)", "method": "The line-up is the mean of 10 stacks in r²SCAN, and the insulator's edges are the median of 6 vibrating cells in dielectric-dependent PBE0. All were quenched with the learned potential PET-MAD. The channel's edges are HSE06's, with spin–orbit coupling. The code is our DFT code, but for the channel's lattice and spin–orbit shift and the permittivity, which are VASP's. The interfaces are abrupt, with no interlayer. A stack has a gap if r²SCAN gives it over 0.3 eV at its one k-point. The others are averaged in, and the barriers are unsound if they are the majority. The optical permittivity is from r²SCAN in VASP.", "check_against_measurements": {"summary": "Barriers for holes were compared with 18 photoemission values from three groups, mostly of simple oxides on GaN. A change of insulator within one group's values was 0.63 eV off, against 1.03 eV for predicting no change, but among the metal oxides alone it was hardly better than predicting no change. Barriers for electrons failed the same check (1.6 eV off, no better than no change), and oxynitrides, the interface's own dipole and the other properties are unchecked.", "properties": {"barrier for holes": {"bar": "missed, with an error in a change of 0.63 eV, where 0.5 was allowed and predicting no change gives 1.03", "least_change_taken_as_resolved": "0.65 eV"}}, "failed": {"barrier for electrons": "an error in a change of 1.63 eV, against a bar of 0.50 and 1.60 for predicting no change"}}, "known_limit": "Against 12 measured cases on GaN and SiC, ten of this method's conduction edges were within about 0.8 eV, as often high as low. MgO's was about 3 eV too low, and that of an oxide of Al and Ti 1.5 eV too high. So a change in the barrier for electrons between insulators was no better than predicting none.", "caveats": ["By our own rule, a cell is partly crystallised if its cations' strongest Bragg peak is over half a perfect crystal's. Glassy ones have 0.15 to 0.4 of it, and some lie between.", "The hybrid's gaps of these glasses can miss those of real films by about 2 eV either way. Silica's is 9.9 eV against a measured 8.9 (Afanas'ev and Stesmans, 2000), and MgO's barriers on GaN are 2.3 eV for holes and 0.1 for electrons, against a measured 1.2 and 2.8 (Supardan and colleagues, 2019)."], "against_photoemission": "This very pair wasn't compared. In the check's TiO₂ on GaN, the insulator's conduction edge over the channel's valence edge is 0.53 eV above one group's measured value, and the barrier for holes is 0.34 eV above one group's measured value. This design may miss by another amount.", "percent_of_stacks_with_a_gap": 100.0, "channel_gap_ev": 3.154, "values": {"electron_barrier_ev": 1.664, "hole_barrier_ev": 0.892, "insulator_gap_ev": 5.71, "density_g_cm3": 4.185, "optical_permittivity": 3.694}, "standard_errors_of_sampling": {"electron_barrier_ev": 0.113, "hole_barrier_ev": 0.15, "insulator_gap_ev": 0.14, "density_g_cm3": 0.043, "optical_permittivity": 0.064}, "partly_crystallised_but_counted_with_the_rest": {"stacks": "0 of 10", "cells_of_the_glass": "0 of 6"}, "definitions": "The barrier for holes is the channel's valence edge less the insulator's, and that for electrons is the insulator's conduction edge less the channel's. By our own rule, the glass's valence edge passes over one filled level for every 20 anions, which in oxides usually puts it 0.2 to 0.7 eV under the highest, and with nitrogen can put it further. Its conduction edge passes over up to as many empty levels that are spread over fewer than ten atoms.", "run_times": ["r²SCAN and HSE06 on the channel's crystal in our DFT code (4 atoms): 11 s on 16 vCPUs (Intel Xeon).", "melt, quench and vibrations of the glass with PET-MAD, 6 runs (99 atoms): 2,505 to 2,643 s each on 4 vCPUs (AMD EPYC).", "r²SCAN relaxation of the glass in our DFT code, 6 runs (99 atoms): 275 to 1,051 s each on 16 vCPUs (Intel Xeon).", "levels of the glass in our DFT code, once with HSE06 and twice with dielectric-dependent PBE0, 6 runs (99 atoms): 404 to 877 s each on 16 vCPUs (Intel Xeon).", "melt and quench of the insulator on the channel with PET-MAD, 10 runs (281 atoms): 1,150 to 4,694 s each on 16 vCPUs (AMD EPYC).", "r²SCAN relaxation of the stack in our DFT code, 10 runs (371 atoms): 563 to 2,045 s each on 16 vCPUs (Intel Xeon)."]}